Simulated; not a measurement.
{"material": "amorphous Al₀.₅In₀.₅O₁.₀₉N₀.₂₇ on GaN", "family": "amorphous insulators on GaN and silicon carbide", "design": {"channel": "GaN", "host": "In", "guest": "Al", "share": 0.5, "nitrogen": 0.2}, "what": "one periodic stack of amorphous Al₀.₅In₀.₅O₁.₀₉N₀.₂₇ and GaN(0001), with two interfaces", "formula": "Al27Ga120In27H18N136O66", "method": "Quenched from the melt with the learned potential PET-MAD, and partly relaxed in r²SCAN with the channel's inner planes held. The barriers use this stack's line-up, HSE06 edges for the channel, and dielectric-dependent PBE0 edges for the vibrating glass. The channel is two mirrored halves, whose backs are capped with hydrogen and face each other across a gap.", "check_against_measurements": {"summary": "Barriers for holes were compared with 18 photoemission values from three groups, mostly of simple oxides on GaN. A change of insulator within one group's values was 0.63 eV off, against 1.03 eV for predicting no change, but among the metal oxides alone it was hardly better than predicting no change. Barriers for electrons failed the same check (1.6 eV off, no better than no change), and oxynitrides, the interface's own dipole and the other properties are unchecked.", "properties": {"barrier for holes": {"bar": "missed, with an error in a change of 0.63 eV, where 0.5 was allowed and predicting no change gives 1.03", "least_change_taken_as_resolved": "0.65 eV"}}, "failed": {"barrier for electrons": "an error in a change of 1.63 eV, against a bar of 0.50 and 1.60 for predicting no change"}}, "known_limit": "Against 12 measured cases on GaN and SiC, ten of this method's conduction edges were within about 0.8 eV, as often high as low. MgO's was about 3 eV too low, and that of an oxide of Al and Ti 1.5 eV too high. So a change in the barrier for electrons between insulators was no better than predicting none.", "caveats": ["By our own rule, a cell is partly crystallised if its cations' strongest Bragg peak is over half a perfect crystal's. Glassy ones have 0.15 to 0.4 of it, and some lie between.", "The hybrid's gaps of these glasses can miss those of real films by about 2 eV either way. Silica's is 9.9 eV against a measured 8.9 (Afanas'ev and Stesmans, 2000), and MgO's barriers on GaN are 2.3 eV for holes and 0.1 for electrons, against a measured 1.2 and 2.8 (Supardan and colleagues, 2019)."], "against_photoemission": "This very pair wasn't compared. In the check's Al₂O₃ on GaN, the insulator's conduction edge over the channel's valence edge is 0.13 eV above the median of 3 series of measurements (whose values span 0.8 eV), and the barrier for holes is within 0.1 eV of the median of 2 series of measurements (whose values span 0.8 eV). In the check's Al₀.₆₄Ti₀.₃₆O₁.₆₈ on GaN, the insulator's conduction edge over the channel's valence edge is 1.55 eV above one group's measured value, and the barrier for holes is 0.66 eV above one group's measured value. Nitrogen moves the valence edge, and this design may miss by another amount.", "quench_ps": 13.8, "partly_crystallised": false, "strongest_bragg_peak_of_the_cations": 0.178, "barriers_ev": {"electrons": -1.071, "holes": 0.989}, "r2scan_gap_at_one_k_point_ev": 0.664, "largest_force_left_ev_angstrom": 0.058, "structure_from_learned_potential": {"lattice_angstrom": [[9.567, 5.524, 0.0], [-9.567, 5.524, 0.0], [0.0, 0.0, 47.259]], "sites_fractional": [["Ga", 0.004, 0.5032, 0.5961], ["Ga", 0.1685, 0.8385, 0.5958], ["Ga", 0.9988, 0.0008, 0.5914], ["Ga", 0.1703, 0.3329, 0.5964], ["Ga", 0.3385, 0.6714, 0.5935], ["Ga", 0.3327, 0.1692, 0.5971], ["Ga", 0.5027, 0.5037, 0.592], ["Ga", 0.6716, 0.8378, 0.5911], ["Ga", 0.5039, 0.002, 0.5941], ["Ga", 0.67, 0.3381, 0.594], ["Ga", 0.8403, 0.6723, 0.5919], ["Ga", 0.8359, 0.1687, 0.5932], ["N", 0.1699, 0.6702, 0.5811], ["N", 0.338, 0.0061, 0.5815], ["N", 0.1699, 0.1691, 0.5803], ["N", 0.3344, 0.5016, 0.5806], ["N", 0.5017, 0.8362, 0.5793], ["N", 0.5004, 0.3335, 0.5809], ["N", 0.6698, 0.6684, 0.5794], ["N", 0.8347, 0.0044, 0.5782], ["N", 0.668, 0.1706, 0.5807], ["N", 0.8381, 0.5021, 0.58], ["N", 0.0028, 0.8368, 0.5789], ["N", 0.0055, 0.3365, 0.5813], ["Ga", 0.1666, 0.6672, 0.5397], ["Ga", 0.3336, 0.0011, 0.5399], ["Ga", 0.1681, 0.1679, 0.5393], ["Ga", 0.3325, 0.4997, 0.5391], ["Ga", 0.4995, 0.8337, 0.5384], ["Ga", 0.4994, 0.332, 0.5393], ["Ga", 0.6672, 0.6667, 0.5383], ["Ga", 0.8338, 0.001, 0.5379], ["Ga", 0.6666, 0.167, 0.5391], ["Ga", 0.8344, 0.4998, 0.539], ["Ga", 0.001, 0.8339, 0.5383], ["Ga", 0.0015, 0.3343, 0.5398], ["N", 0.0, 0.5, 0.5252], ["N", 0.1667, 0.8333, 0.5252], ["N", 0.0, 0.0, 0.5252], ["N", 0.1667, 0.3333, 0.5252], ["N", 0.3333, 0.6667, 0.5252], ["N", 0.3333, 0.1667, 0.5252], ["N", 0.5, 0.5, 0.5252], ["N", 0.6667, 0.8333, 0.5252], ["N", 0.5, 0.0, 0.5252], ["N", 0.6667, 0.3333, 0.5252], ["N", 0.8333, 0.6667, 0.5252], ["N", 0.8333, 0.1667, 0.5252], ["Ga", 0.0, 0.5, 0.4838], ["Ga", 0.1667, 0.8333, 0.4838], ["Ga", 0.0, 0.0, 0.4838], ["Ga", 0.1667, 0.3333, 0.4838], ["Ga", 0.3333, 0.6667, 0.4838], ["Ga", 0.3333, 0.1667, 0.4838], ["Ga", 0.5, 0.5, 0.4838], ["Ga", 0.6667, 0.8333, 0.4838], ["Ga", 0.5, 0.0, 0.4838], ["Ga", 0.6667, 0.3333, 0.4838], ["Ga", 0.8333, 0.6667, 0.4838], ["Ga", 0.8333, 0.1667, 0.4838], ["N", 0.1667, 0.6667, 0.4702], ["N", 0.3333, 1.0, 0.4702], ["N", 0.1667, 0.1667, 0.4702], ["N", 0.3333, 0.5, 0.4702], ["N", 0.5, 0.8333, 0.4702], ["N", 0.5, 0.3333, 0.4702], ["N", 0.6667, 0.6667, 0.4702], ["N", 0.8333, 1.0, 0.4702], ["N", 0.6667, 0.1667, 0.4702], ["N", 0.8333, 0.5, 0.4702], ["N", 0.0, 0.8333, 0.4702], ["N", 1.0, 0.3333, 0.4702], ["Ga", 0.1667, 0.6667, 0.4288], ["Ga", 0.3333, 1.0, 0.4288], ["Ga", 0.1667, 0.1667, 0.4288], ["Ga", 0.3333, 0.5, 0.4288], ["Ga", 0.5, 0.8333, 0.4288], ["Ga", 0.5, 0.3333, 0.4288], ["Ga", 0.6667, 0.6667, 0.4288], ["Ga", 0.8333, 1.0, 0.4288], ["Ga", 0.6667, 0.1667, 0.4288], ["Ga", 0.8333, 0.5, 0.4288], ["Ga", 0.0, 0.8333, 0.4288], ["Ga", 1.0, 0.3333, 0.4288], ["N", 0.0, 0.5, 0.4153], ["N", 0.1667, 0.8333, 0.4153], ["N", 0.0, 0.0, 0.4153], ["N", 0.1667, 0.3333, 0.4153], ["N", 0.3333, 0.6667, 0.4153], ["N", 0.3333, 0.1667, 0.4153], ["N", 0.5, 0.5, 0.4153], ["N", 0.6667, 0.8333, 0.4153], ["N", 0.5, 0.0, 0.4153], ["N", 0.6667, 0.3333, 0.4153], ["N", 0.8333, 0.6667, 0.4153], ["N", 0.8333, 0.1667, 0.4153], ["Ga", 0.0, 0.5, 0.3739], ["Ga", 0.1667, 0.8333, 0.3739], ["Ga", 0.0, 0.0, 0.3739], ["Ga", 0.1667, 0.3333, 0.3739], ["Ga", 0.3333, 0.6667, 0.3739], ["Ga", 0.3333, 0.1667, 0.3739], ["Ga", 0.5, 0.5, 0.3739], ["Ga", 0.6667, 0.8333, 0.3739], ["Ga", 0.5, 0.0, 0.3739], ["Ga", 0.6667, 0.3333, 0.3739], ["Ga", 0.8333, 0.6667, 0.3739], ["Ga", 0.8333, 0.1667, 0.3739], ["N", 0.1667, 0.6667, 0.3603], ["N", 0.3333, 1.0, 0.3603], ["N", 0.1667, 0.1667, 0.3603], ["N", 0.3333, 0.5, 0.3603], ["N", 0.5, 0.8333, 0.3603], ["N", 0.5, 0.3333, 0.3603], ["N", 0.6667, 0.6667, 0.3603], ["N", 0.8333, 1.0, 0.3603], ["N", 0.6667, 0.1667, 0.3603], ["N", 0.8333, 0.5, 0.3603], ["N", 0.0, 0.8333, 0.3603], ["N", 1.0, 0.3333, 0.3603], ["H", 0.3333, 1.0, 0.3387], ["H", 0.1667, 0.1667, 0.3387], ["H", 0.3333, 0.5, 0.3387], ["H", 0.5, 0.8333, 0.3387], ["H", 0.6667, 0.6667, 0.3387], ["H", 0.6667, 0.1667, 0.3387], ["H", 0.8333, 0.5, 0.3387], ["H", 0.0, 0.8333, 0.3387], ["H", 1.0, 0.3333, 0.3387], ["Ga", 0.9981, 0.4972, 0.9997], ["Ga", 0.1637, 0.8322, 0.0024], ["Ga", 0.9921, 0.9941, 0.9982], ["Ga", 0.1588, 0.3283, 0.0002], ["Ga", 0.3349, 0.6648, 0.0015], ["Ga", 0.3296, 0.1671, 0.0026], ["Ga", 0.4939, 0.4928, 0.0008], ["Ga", 0.6639, 0.8266, 0.9992], ["Ga", 0.4956, 0.0001, 0.9993], ["Ga", 0.6678, 0.3313, 0.9985], ["Ga", 0.8304, 0.6619, 0.9981], ["Ga", 0.8228, 0.1552, 0.999], ["N", 0.1652, 0.664, 0.0139], ["N", 0.3317, 0.0002, 0.0144], ["N", 0.1595, 0.1616, 0.0139], ["N", 0.3282, 0.4943, 0.0142], ["N", 0.5009, 0.836, 0.0131], ["N", 0.5014, 0.3302, 0.0138], ["N", 0.6627, 0.6598, 0.0131], ["N", 0.827, 0.9943, 0.0139], ["N", 0.6623, 0.1635, 0.0133], ["N", 0.8321, 0.4975, 0.0132], ["N", 0.9943, 0.8286, 0.0132], ["N", 0.9907, 0.3258, 0.0124], ["Ga", 0.1663, 0.6659, 0.0551], ["Ga", 0.334, 0.0002, 0.0554], ["Ga", 0.1648, 0.1655, 0.0549], ["Ga", 0.3328, 0.499, 0.0551], ["Ga", 0.5012, 0.8346, 0.0546], ["Ga", 0.5013, 0.3333, 0.055], ["Ga", 0.6668, 0.6662, 0.0544], ["Ga", 0.8327, 0.9995, 0.0546], ["Ga", 0.6664, 0.1665, 0.0545], ["Ga", 0.8331, 0.4999, 0.0544], ["Ga", 0.9984, 0.8329, 0.0545], ["Ga", 0.9984, 0.332, 0.0543], ["N", 0.0, 0.5, 0.0685], ["N", 0.1667, 0.8333, 0.0685], ["N", 0.0, 0.0, 0.0685], ["N", 0.1667, 0.3333, 0.0685], ["N", 0.3333, 0.6667, 0.0685], ["N", 0.3333, 0.1667, 0.0685], ["N", 0.5, 0.5, 0.0685], ["N", 0.6667, 0.8333, 0.0685], ["N", 0.5, 0.0, 0.0685], ["N", 0.6667, 0.3333, 0.0685], ["N", 0.8333, 0.6667, 0.0685], ["N", 0.8333, 0.1667, 0.0685], ["Ga", 0.0, 0.5, 0.1099], ["Ga", 0.1667, 0.8333, 0.1099], ["Ga", 0.0, 0.0, 0.1099], ["Ga", 0.1667, 0.3333, 0.1099], ["Ga", 0.3333, 0.6667, 0.1099], ["Ga", 0.3333, 0.1667, 0.1099], ["Ga", 0.5, 0.5, 0.1099], ["Ga", 0.6667, 0.8333, 0.1099], ["Ga", 0.5, 0.0, 0.1099], ["Ga", 0.6667, 0.3333, 0.1099], ["Ga", 0.8333, 0.6667, 0.1099], ["Ga", 0.8333, 0.1667, 0.1099], ["N", 0.1667, 0.6667, 0.1235], ["N", 0.3333, 1.0, 0.1235], ["N", 0.1667, 0.1667, 0.1235], ["N", 0.3333, 0.5, 0.1235], ["N", 0.5, 0.8333, 0.1235], ["N", 0.5, 0.3333, 0.1235], ["N", 0.6667, 0.6667, 0.1235], ["N", 0.8333, 1.0, 0.1235], ["N", 0.6667, 0.1667, 0.1235], ["N", 0.8333, 0.5, 0.1235], ["N", 0.0, 0.8333, 0.1235], ["N", 1.0, 0.3333, 0.1235], ["Ga", 0.1667, 0.6667, 0.1649], ["Ga", 0.3333, 1.0, 0.1649], ["Ga", 0.1667, 0.1667, 0.1649], ["Ga", 0.3333, 0.5, 0.1649], ["Ga", 0.5, 0.8333, 0.1649], ["Ga", 0.5, 0.3333, 0.1649], ["Ga", 0.6667, 0.6667, 0.1649], ["Ga", 0.8333, 1.0, 0.1649], ["Ga", 0.6667, 0.1667, 0.1649], ["Ga", 0.8333, 0.5, 0.1649], ["Ga", 0.0, 0.8333, 0.1649], ["Ga", 1.0, 0.3333, 0.1649], ["N", 0.0, 0.5, 0.1784], ["N", 0.1667, 0.8333, 0.1784], ["N", 0.0, 0.0, 0.1784], ["N", 0.1667, 0.3333, 0.1784], ["N", 0.3333, 0.6667, 0.1784], ["N", 0.3333, 0.1667, 0.1784], ["N", 0.5, 0.5, 0.1784], ["N", 0.6667, 0.8333, 0.1784], ["N", 0.5, 0.0, 0.1784], ["N", 0.6667, 0.3333, 0.1784], ["N", 0.8333, 0.6667, 0.1784], ["N", 0.8333, 0.1667, 0.1784], ["Ga", 0.0, 0.5, 0.2198], ["Ga", 0.1667, 0.8333, 0.2198], ["Ga", 0.0, 0.0, 0.2198], ["Ga", 0.1667, 0.3333, 0.2198], ["Ga", 0.3333, 0.6667, 0.2198], ["Ga", 0.3333, 0.1667, 0.2198], ["Ga", 0.5, 0.5, 0.2198], ["Ga", 0.6667, 0.8333, 0.2198], ["Ga", 0.5, 0.0, 0.2198], ["Ga", 0.6667, 0.3333, 0.2198], ["Ga", 0.8333, 0.6667, 0.2198], ["Ga", 0.8333, 0.1667, 0.2198], ["N", 0.1667, 0.6667, 0.2334], ["N", 0.3333, 1.0, 0.2334], ["N", 0.1667, 0.1667, 0.2334], ["N", 0.3333, 0.5, 0.2334], ["N", 0.5, 0.8333, 0.2334], ["N", 0.5, 0.3333, 0.2334], ["N", 0.6667, 0.6667, 0.2334], ["N", 0.8333, 1.0, 0.2334], ["N", 0.6667, 0.1667, 0.2334], ["N", 0.8333, 0.5, 0.2334], ["N", 0.0, 0.8333, 0.2334], ["N", 1.0, 0.3333, 0.2334], ["H", 0.3333, 1.0, 0.255], ["H", 0.1667, 0.1667, 0.255], ["H", 0.3333, 0.5, 0.255], ["H", 0.5, 0.8333, 0.255], ["H", 0.6667, 0.6667, 0.255], ["H", 0.6667, 0.1667, 0.255], ["H", 0.8333, 0.5, 0.255], ["H", 0.0, 0.8333, 0.255], ["H", 1.0, 0.3333, 0.255], ["O", 0.3687, 0.6758, 0.6334], ["N", 0.3769, 0.5114, 0.8565], ["Al", 0.6745, 0.8485, 0.8056], ["In", 0.2397, 0.3279, 0.8378], ["In", 0.3944, 0.973, 0.888], ["In", 0.1864, 0.5091, 0.6528], ["In", 0.8261, 0.0163, 0.6575], ["O", 0.7061, 0.5685, 0.6803], ["In", 0.5631, 0.5116, 0.8199], ["O", 0.0697, 0.9059, 0.8158], ["In", 0.021, 0.958, 0.7154], ["In", 0.1881, 0.6859, 0.9431], ["O", 0.8598, 0.3086, 0.9143], ["O", 0.342, 0.0443, 0.7003], ["O", 0.8186, 0.1663, 0.632], ["N", 0.758, 0.1098, 0.8561], ["O", 0.5015, 0.6166, 0.9105], ["N", 0.9268, 0.222, 0.7509], ["O", 0.7149, 0.2887, 0.7726], ["In", 0.4478, 0.9579, 0.7686], ["Al", 0.3427, 0.4932, 0.8952], ["O", 0.9486, 0.1014, 0.9125], ["Al", 0.1236, 0.6678, 0.7602], ["O", 0.7492, 0.5231, 0.7348], ["Al", 0.5636, 0.9621, 0.8388], ["O", 0.2826, 0.4055, 0.7472], ["O", 0.3882, 0.7938, 0.8444], ["In", 0.9949, 0.3728, 0.7159], ["O", 0.3485, 0.6756, 0.9633], ["O", 0.5195, 0.4962, 0.6321], ["O", 0.7968, 0.3892, 0.8636], ["O", 0.258, 0.0084, 0.9137], ["In", 0.3403, 0.004, 0.6534], ["In", 0.0654, 0.8633, 0.8953], ["O", 0.0351, 0.659, 0.9094], ["O", 0.6946, 0.3184, 0.9599], ["O", 0.1914, 0.8574, 0.9638], ["O", 0.806, 0.0304, 0.7994], ["N", 0.5083, 0.6614, 0.8027], ["O", 0.9529, 0.9778, 0.9612], ["O", 0.7738, 0.1073, 0.9599], ["O", 0.4995, 0.978, 0.634], ["N", 0.3353, 0.7832, 0.9081], ["N", 0.8097, 0.8549, 0.7322], ["Al", 0.7504, 0.2285, 0.8833], ["Al", 0.6509, 0.3885, 0.7597], ["N", 0.005, 0.5027, 0.6369], ["In", 0.4997, 0.7847, 0.9306], ["Al", 0.3728, 0.3627, 0.6506], ["O", 0.6318, 0.835, 0.8442], ["O", 0.3202, 0.1686, 0.9625], ["Al", 0.8878, 0.3379, 0.7741], ["O", 0.3709, 0.3098, 0.8025], ["In", 0.8201, 0.3194, 0.6573], ["In", 0.3147, 0.2426, 0.7607], ["In", 0.4102, 0.1679, 0.828], ["O", 0.917, 0.3405, 0.8124], ["Al", 0.8754, 0.1679, 0.8255], ["In", 0.0557, 0.3091, 0.9228], ["O", 0.9557, 0.6312, 0.8237], ["Al", 0.4537, 0.6811, 0.8395], ["O", 0.8333, 0.6652, 0.6312], ["Al", 0.3322, 0.4738, 0.7118], ["O", 0.6962, 0.9157, 0.9138], ["O", 0.1657, 0.3189, 0.9614], ["O", 0.3143, 0.8072, 0.6794], ["O", 0.8012, 0.7877, 0.8031], ["Al", 0.0765, 0.0311, 0.8402], ["Al", 0.66, 0.1616, 0.9424], ["In", 0.0142, 0.689, 0.6559], ["Al", 0.5175, 0.8329, 0.6466], ["O", 0.1863, 0.8193, 0.8671], ["O", 0.466, 0.6434, 0.7254], ["Al", 0.3143, 0.3158, 0.9473], ["N", 0.1977, 0.3334, 0.6374], ["O", 0.0604, 0.8046, 0.6985], ["In", 0.8131, 0.7029, 0.7632], ["Al", 0.8281, 0.9931, 0.9412], ["O", 0.0355, 0.7631, 0.7668], ["Al", 0.1726, 0.652, 0.8859], ["O", 0.6814, 0.3675, 0.6339], ["O", 0.4892, 0.0641, 0.8498], ["O", 0.6619, 0.8022, 0.9603], ["N", 0.319, 0.1783, 0.639], ["O", 0.2815, 0.3315, 0.9121], ["In", 0.7649, 0.0575, 0.7261], ["Al", 0.5115, 0.1565, 0.715], ["In", 0.8109, 0.969, 0.8773], ["O", 0.4712, 0.4565, 0.9621], ["In", 0.9944, 0.1145, 0.7775], ["O", 0.001, 0.4923, 0.7539], ["N", 0.1551, 0.8627, 0.6341], ["Al", 0.7499, 0.4634, 0.7014], ["O", 0.3952, 0.4104, 0.6863], ["N", 0.0464, 0.1707, 0.8238], ["N", 0.6239, 0.8654, 0.6815], ["O", 0.7351, 0.6164, 0.8494], ["O", 0.7007, 0.4975, 0.9066], ["O", 0.855, 0.192, 0.6895], ["In", 0.853, 0.4875, 0.9329], ["Al", 0.1401, 0.9317, 0.7816], ["In", 0.4563, 0.8239, 0.7108], ["O", 0.3218, 0.0142, 0.7916], ["O", 0.8136, 0.6291, 0.9594], ["O", 0.0166, 0.5095, 0.9607], ["O", 0.6587, 0.5131, 0.7828], ["N", 0.5634, 0.0305, 0.7308], ["O", 0.4916, 0.2597, 0.7429], ["Al", 0.3157, 0.0181, 0.9486], ["O", 0.6685, 0.8519, 0.6293], ["Al", 0.1321, 0.1393, 0.6485], ["O", 0.5419, 0.3553, 0.8487], ["In", 0.6667, 0.7159, 0.7006], ["In", 0.3653, 0.5967, 0.7706], ["Al", 0.2345, 0.8571, 0.7064], ["In", 0.1873, 0.7368, 0.8275], ["In", 0.6408, 0.6033, 0.9372], ["O", 0.5547, 0.932, 0.8013], ["O", 0.2185, 0.6534, 0.7896], ["O", 0.191, 0.4861, 0.6976], ["N", 0.2791, 0.7947, 0.7397], ["Al", 0.6877, 0.4663, 0.87], ["O", 0.9114, 0.4822, 0.6911], ["N", 0.9455, 0.8932, 0.8639], ["O", 0.6396, 0.2858, 0.6937], ["Al", 0.8888, 0.7503, 0.8321], ["O", 0.1006, 0.55, 0.8541], ["O", 0.2444, 0.1401, 0.8528], ["O", 0.0398, 0.0821, 0.6814], ["Al", 0.6818, 0.5233, 0.644], ["O", 0.5995, 0.1359, 0.9061], ["O", 0.9835, 0.0248, 0.6293], ["N", 0.1242, 0.0527, 0.7564], ["O", 0.1882, 0.5083, 0.9043], ["Al", 0.934, 0.4722, 0.8382], ["O", 0.4854, 0.0341, 0.9589]]}, "structure_after_r2scan": {"lattice_angstrom": [[9.567, 5.524, 0.0], [-9.567, 5.524, 0.0], [0.0, 0.0, 47.259]], "sites_fractional": [["Ga", 0.005, 0.5028, 0.5959], ["Ga", 0.1689, 0.8383, 0.596], ["Ga", 0.9993, 0.0012, 0.5913], ["Ga", 0.1715, 0.3326, 0.5961], ["Ga", 0.3398, 0.6716, 0.5934], ["Ga", 0.3339, 0.1692, 0.597], ["Ga", 0.5035, 0.5036, 0.592], ["Ga", 0.6724, 0.8376, 0.5908], ["Ga", 0.5045, 0.0019, 0.594], ["Ga", 0.6711, 0.3384, 0.5942], ["Ga", 0.8415, 0.6721, 0.592], ["Ga", 0.8362, 0.1687, 0.5934], ["N", 0.1711, 0.6703, 0.5812], ["N", 0.3384, 0.0058, 0.5817], ["N", 0.1711, 0.169, 0.5803], ["N", 0.3356, 0.502, 0.5806], ["N", 0.5027, 0.8365, 0.5792], ["N", 0.5015, 0.3337, 0.581], ["N", 0.6709, 0.6683, 0.5795], ["N", 0.8355, 0.005, 0.5782], ["N", 0.6687, 0.1709, 0.5809], ["N", 0.8389, 0.502, 0.5801], ["N", 0.0037, 0.8371, 0.5791], ["N", 0.006, 0.3359, 0.5814], ["Ga", 0.1668, 0.6672, 0.5397], ["Ga", 0.3336, 0.0011, 0.5399], ["Ga", 0.1682, 0.1679, 0.5392], ["Ga", 0.3327, 0.4998, 0.539], ["Ga", 0.4996, 0.8338, 0.5383], ["Ga", 0.4996, 0.332, 0.5393], ["Ga", 0.6674, 0.6667, 0.5383], ["Ga", 0.8339, 0.0013, 0.5378], ["Ga", 0.6667, 0.1672, 0.5392], ["Ga", 0.8345, 0.4998, 0.539], ["Ga", 0.001, 0.8339, 0.5384], ["Ga", 0.0015, 0.3342, 0.5397], ["N", 0.0, 0.5, 0.5252], ["N", 0.1667, 0.8333, 0.5252], ["N", 0.0, 0.0, 0.5252], ["N", 0.1667, 0.3333, 0.5252], ["N", 0.3333, 0.6667, 0.5252], ["N", 0.3333, 0.1667, 0.5252], ["N", 0.5, 0.5, 0.5252], ["N", 0.6667, 0.8333, 0.5252], ["N", 0.5, 0.0, 0.5252], ["N", 0.6667, 0.3333, 0.5252], ["N", 0.8333, 0.6667, 0.5252], ["N", 0.8333, 0.1667, 0.5252], ["Ga", 0.0, 0.5, 0.4838], ["Ga", 0.1667, 0.8333, 0.4838], ["Ga", 0.0, 0.0, 0.4838], ["Ga", 0.1667, 0.3333, 0.4838], ["Ga", 0.3333, 0.6667, 0.4838], ["Ga", 0.3333, 0.1667, 0.4838], ["Ga", 0.5, 0.5, 0.4838], ["Ga", 0.6667, 0.8333, 0.4838], ["Ga", 0.5, 0.0, 0.4838], ["Ga", 0.6667, 0.3333, 0.4838], ["Ga", 0.8333, 0.6667, 0.4838], ["Ga", 0.8333, 0.1667, 0.4838], ["N", 0.1667, 0.6667, 0.4702], ["N", 0.3333, 1.0, 0.4702], ["N", 0.1667, 0.1667, 0.4702], ["N", 0.3333, 0.5, 0.4702], ["N", 0.5, 0.8333, 0.4702], ["N", 0.5, 0.3333, 0.4702], ["N", 0.6667, 0.6667, 0.4702], ["N", 0.8333, 1.0, 0.4702], ["N", 0.6667, 0.1667, 0.4702], ["N", 0.8333, 0.5, 0.4702], ["N", 0.0, 0.8333, 0.4702], ["N", 1.0, 0.3333, 0.4702], ["Ga", 0.1667, 0.6667, 0.4288], ["Ga", 0.3333, 1.0, 0.4288], ["Ga", 0.1667, 0.1667, 0.4288], ["Ga", 0.3333, 0.5, 0.4288], ["Ga", 0.5, 0.8333, 0.4288], ["Ga", 0.5, 0.3333, 0.4288], ["Ga", 0.6667, 0.6667, 0.4288], ["Ga", 0.8333, 1.0, 0.4288], ["Ga", 0.6667, 0.1667, 0.4288], ["Ga", 0.8333, 0.5, 0.4288], ["Ga", 0.0, 0.8333, 0.4288], ["Ga", 1.0, 0.3333, 0.4288], ["N", 0.0, 0.5, 0.4153], ["N", 0.1667, 0.8333, 0.4153], ["N", 0.0, 0.0, 0.4153], ["N", 0.1667, 0.3333, 0.4153], ["N", 0.3333, 0.6667, 0.4153], ["N", 0.3333, 0.1667, 0.4153], ["N", 0.5, 0.5, 0.4153], ["N", 0.6667, 0.8333, 0.4153], ["N", 0.5, 0.0, 0.4153], ["N", 0.6667, 0.3333, 0.4153], ["N", 0.8333, 0.6667, 0.4153], ["N", 0.8333, 0.1667, 0.4153], ["Ga", 0.0, 0.5, 0.3739], ["Ga", 0.1667, 0.8333, 0.3739], ["Ga", 0.0, 0.0, 0.3739], ["Ga", 0.1667, 0.3333, 0.3739], ["Ga", 0.3333, 0.6667, 0.3739], ["Ga", 0.3333, 0.1667, 0.3739], ["Ga", 0.5, 0.5, 0.3739], ["Ga", 0.6667, 0.8333, 0.3739], ["Ga", 0.5, 0.0, 0.3739], ["Ga", 0.6667, 0.3333, 0.3739], ["Ga", 0.8333, 0.6667, 0.3739], ["Ga", 0.8333, 0.1667, 0.3739], ["N", 0.1667, 0.6667, 0.3603], ["N", 0.3333, 1.0, 0.3603], ["N", 0.1667, 0.1667, 0.3603], ["N", 0.3333, 0.5, 0.3603], ["N", 0.5, 0.8333, 0.3603], ["N", 0.5, 0.3333, 0.3603], ["N", 0.6667, 0.6667, 0.3603], ["N", 0.8333, 1.0, 0.3603], ["N", 0.6667, 0.1667, 0.3603], ["N", 0.8333, 0.5, 0.3603], ["N", 0.0, 0.8333, 0.3603], ["N", 1.0, 0.3333, 0.3603], ["H", 0.3333, 1.0, 0.3387], ["H", 0.1667, 0.1667, 0.3387], ["H", 0.3333, 0.5, 0.3387], ["H", 0.5, 0.8333, 0.3387], ["H", 0.6667, 0.6667, 0.3387], ["H", 0.6667, 0.1667, 0.3387], ["H", 0.8333, 0.5, 0.3387], ["H", 0.0, 0.8333, 0.3387], ["H", 1.0, 0.3333, 0.3387], ["Ga", 0.9988, 0.4983, 0.9997], ["Ga", 0.1637, 0.8336, 0.0024], ["Ga", 0.9924, 0.9954, 0.9979], ["Ga", 0.1596, 0.3295, 0.0002], ["Ga", 0.3354, 0.6659, 0.0015], ["Ga", 0.33, 0.1685, 0.0025], ["Ga", 0.4941, 0.4938, 0.0007], ["Ga", 0.6646, 0.8283, 0.9993], ["Ga", 0.4958, 0.001, 0.9995], ["Ga", 0.6682, 0.3326, 0.9987], ["Ga", 0.8304, 0.6626, 0.9984], ["Ga", 0.8233, 0.1567, 0.9991], ["N", 0.1657, 0.6654, 0.0138], ["N", 0.3321, 0.0016, 0.0143], ["N", 0.1599, 0.1626, 0.0137], ["N", 0.3287, 0.4954, 0.0141], ["N", 0.5014, 0.8371, 0.0132], ["N", 0.5017, 0.3312, 0.0137], ["N", 0.6629, 0.661, 0.013], ["N", 0.8278, 0.9959, 0.0138], ["N", 0.6627, 0.1646, 0.0132], ["N", 0.8327, 0.4982, 0.0131], ["N", 0.9944, 0.83, 0.013], ["N", 0.9916, 0.327, 0.0123], ["Ga", 0.1663, 0.6661, 0.0551], ["Ga", 0.334, 0.0004, 0.0554], ["Ga", 0.1647, 0.1656, 0.0548], ["Ga", 0.3327, 0.4991, 0.0552], ["Ga", 0.5012, 0.8348, 0.0547], ["Ga", 0.5013, 0.3334, 0.055], ["Ga", 0.6667, 0.6662, 0.0545], ["Ga", 0.8328, 0.9996, 0.0546], ["Ga", 0.6664, 0.1666, 0.0546], ["Ga", 0.8331, 0.5, 0.0544], ["Ga", 0.9983, 0.833, 0.0545], ["Ga", 0.9985, 0.3321, 0.0544], ["N", 0.0, 0.5, 0.0685], ["N", 0.1667, 0.8333, 0.0685], ["N", 0.0, 0.0, 0.0685], ["N", 0.1667, 0.3333, 0.0685], ["N", 0.3333, 0.6667, 0.0685], ["N", 0.3333, 0.1667, 0.0685], ["N", 0.5, 0.5, 0.0685], ["N", 0.6667, 0.8333, 0.0685], ["N", 0.5, 0.0, 0.0685], ["N", 0.6667, 0.3333, 0.0685], ["N", 0.8333, 0.6667, 0.0685], ["N", 0.8333, 0.1667, 0.0685], ["Ga", 0.0, 0.5, 0.1099], ["Ga", 0.1667, 0.8333, 0.1099], ["Ga", 0.0, 0.0, 0.1099], ["Ga", 0.1667, 0.3333, 0.1099], ["Ga", 0.3333, 0.6667, 0.1099], ["Ga", 0.3333, 0.1667, 0.1099], ["Ga", 0.5, 0.5, 0.1099], ["Ga", 0.6667, 0.8333, 0.1099], ["Ga", 0.5, 0.0, 0.1099], ["Ga", 0.6667, 0.3333, 0.1099], ["Ga", 0.8333, 0.6667, 0.1099], ["Ga", 0.8333, 0.1667, 0.1099], ["N", 0.1667, 0.6667, 0.1235], ["N", 0.3333, 1.0, 0.1235], ["N", 0.1667, 0.1667, 0.1235], ["N", 0.3333, 0.5, 0.1235], ["N", 0.5, 0.8333, 0.1235], ["N", 0.5, 0.3333, 0.1235], ["N", 0.6667, 0.6667, 0.1235], ["N", 0.8333, 1.0, 0.1235], ["N", 0.6667, 0.1667, 0.1235], ["N", 0.8333, 0.5, 0.1235], ["N", 0.0, 0.8333, 0.1235], ["N", 1.0, 0.3333, 0.1235], ["Ga", 0.1667, 0.6667, 0.1649], ["Ga", 0.3333, 1.0, 0.1649], ["Ga", 0.1667, 0.1667, 0.1649], ["Ga", 0.3333, 0.5, 0.1649], ["Ga", 0.5, 0.8333, 0.1649], ["Ga", 0.5, 0.3333, 0.1649], ["Ga", 0.6667, 0.6667, 0.1649], ["Ga", 0.8333, 1.0, 0.1649], ["Ga", 0.6667, 0.1667, 0.1649], ["Ga", 0.8333, 0.5, 0.1649], ["Ga", 0.0, 0.8333, 0.1649], ["Ga", 1.0, 0.3333, 0.1649], ["N", 0.0, 0.5, 0.1784], ["N", 0.1667, 0.8333, 0.1784], ["N", 0.0, 0.0, 0.1784], ["N", 0.1667, 0.3333, 0.1784], ["N", 0.3333, 0.6667, 0.1784], ["N", 0.3333, 0.1667, 0.1784], ["N", 0.5, 0.5, 0.1784], ["N", 0.6667, 0.8333, 0.1784], ["N", 0.5, 0.0, 0.1784], ["N", 0.6667, 0.3333, 0.1784], ["N", 0.8333, 0.6667, 0.1784], ["N", 0.8333, 0.1667, 0.1784], ["Ga", 0.0, 0.5, 0.2198], ["Ga", 0.1667, 0.8333, 0.2198], ["Ga", 0.0, 0.0, 0.2198], ["Ga", 0.1667, 0.3333, 0.2198], ["Ga", 0.3333, 0.6667, 0.2198], ["Ga", 0.3333, 0.1667, 0.2198], ["Ga", 0.5, 0.5, 0.2198], ["Ga", 0.6667, 0.8333, 0.2198], ["Ga", 0.5, 0.0, 0.2198], ["Ga", 0.6667, 0.3333, 0.2198], ["Ga", 0.8333, 0.6667, 0.2198], ["Ga", 0.8333, 0.1667, 0.2198], ["N", 0.1667, 0.6667, 0.2334], ["N", 0.3333, 1.0, 0.2334], ["N", 0.1667, 0.1667, 0.2334], ["N", 0.3333, 0.5, 0.2334], ["N", 0.5, 0.8333, 0.2334], ["N", 0.5, 0.3333, 0.2334], ["N", 0.6667, 0.6667, 0.2334], ["N", 0.8333, 1.0, 0.2334], ["N", 0.6667, 0.1667, 0.2334], ["N", 0.8333, 0.5, 0.2334], ["N", 0.0, 0.8333, 0.2334], ["N", 1.0, 0.3333, 0.2334], ["H", 0.3333, 1.0, 0.255], ["H", 0.1667, 0.1667, 0.255], ["H", 0.3333, 0.5, 0.255], ["H", 0.5, 0.8333, 0.255], ["H", 0.6667, 0.6667, 0.255], ["H", 0.6667, 0.1667, 0.255], ["H", 0.8333, 0.5, 0.255], ["H", 0.0, 0.8333, 0.255], ["H", 1.0, 0.3333, 0.255], ["O", 0.3716, 0.6773, 0.6334], ["N", 0.3831, 0.5238, 0.8569], ["Al", 0.6808, 0.8597, 0.8059], ["In", 0.2459, 0.3392, 0.8388], ["In", 0.397, 0.9783, 0.8883], ["In", 0.1895, 0.5083, 0.6524], ["In", 0.8289, 0.0173, 0.6573], ["O", 0.7078, 0.5734, 0.6804], ["In", 0.5672, 0.5235, 0.8198], ["O", 0.0742, 0.9204, 0.8159], ["In", 0.0317, 0.9665, 0.7162], ["In", 0.1888, 0.6885, 0.9433], ["O", 0.8648, 0.3181, 0.9138], ["O", 0.3511, 0.0505, 0.7017], ["O", 0.8196, 0.1677, 0.6323], ["N", 0.762, 0.1198, 0.8562], ["O", 0.5042, 0.6242, 0.9111], ["N", 0.9406, 0.2368, 0.7514], ["O", 0.7239, 0.2988, 0.7713], ["In", 0.458, 0.9715, 0.7689], ["Al", 0.3463, 0.5018, 0.8957], ["O", 0.9504, 0.1083, 0.9125], ["Al", 0.1313, 0.6789, 0.7611], ["O", 0.7549, 0.5353, 0.7349], ["Al", 0.5697, 0.9743, 0.8391], ["O", 0.2898, 0.4196, 0.7473], ["O", 0.3948, 0.8064, 0.8445], ["In", 0.004, 0.3866, 0.7162], ["O", 0.3494, 0.6788, 0.9633], ["O", 0.5212, 0.4962, 0.6322], ["O", 0.7994, 0.3982, 0.8634], ["O", 0.2598, 0.0136, 0.9137], ["In", 0.3411, 0.0033, 0.6538], ["In", 0.0668, 0.8686, 0.8956], ["O", 0.0349, 0.6639, 0.9095], ["O", 0.6938, 0.3209, 0.9598], ["O", 0.1908, 0.8598, 0.9637], ["O", 0.8144, 0.0409, 0.7997], ["N", 0.5136, 0.6735, 0.8025], ["O", 0.9557, 0.9824, 0.9607], ["O", 0.7753, 0.1124, 0.9597], ["O", 0.5012, 0.979, 0.6339], ["N", 0.3369, 0.7878, 0.9082], ["N", 0.8187, 0.8646, 0.7325], ["Al", 0.7534, 0.2381, 0.8835], ["Al", 0.6584, 0.3994, 0.7598], ["N", 0.0076, 0.5016, 0.6367], ["In", 0.5017, 0.7919, 0.9311], ["Al", 0.3751, 0.3631, 0.6509], ["O", 0.6379, 0.8463, 0.8442], ["O", 0.3211, 0.1712, 0.9623], ["Al", 0.897, 0.3505, 0.7741], ["O", 0.3736, 0.3202, 0.8029], ["In", 0.8243, 0.323, 0.6577], ["In", 0.3228, 0.2574, 0.7608], ["In", 0.4141, 0.1779, 0.8286], ["O", 0.9215, 0.3514, 0.8124], ["Al", 0.8805, 0.1791, 0.8259], ["In", 0.0566, 0.3154, 0.9233], ["O", 0.9623, 0.643, 0.8241], ["Al", 0.4595, 0.693, 0.8397], ["O", 0.8367, 0.6651, 0.6313], ["Al", 0.3394, 0.4838, 0.7117], ["O", 0.698, 0.9217, 0.9136], ["O", 0.1675, 0.322, 0.9612], ["O", 0.3252, 0.8158, 0.6803], ["O", 0.806, 0.797, 0.8034], ["Al", 0.0812, 0.0421, 0.8411], ["Al", 0.658, 0.1637, 0.9428], ["In", 0.0178, 0.6866, 0.6565], ["Al", 0.5207, 0.8347, 0.6464], ["O", 0.1883, 0.8255, 0.8675], ["O", 0.4761, 0.6524, 0.7249], ["Al", 0.3157, 0.3185, 0.9469], ["N", 0.2012, 0.3338, 0.6371], ["O", 0.0718, 0.8134, 0.6999], ["In", 0.8214, 0.7141, 0.7638], ["Al", 0.8291, 0.9976, 0.9413], ["O", 0.0457, 0.7769, 0.7671], ["Al", 0.1728, 0.6568, 0.8864], ["O", 0.6842, 0.3695, 0.6343], ["O", 0.4938, 0.0745, 0.8504], ["O", 0.6652, 0.8089, 0.9603], ["N", 0.3207, 0.1778, 0.6393], ["O", 0.2859, 0.338, 0.9116], ["In", 0.7786, 0.0714, 0.7272], ["Al", 0.5209, 0.1658, 0.7156], ["In", 0.8143, 0.9778, 0.8774], ["O", 0.4717, 0.459, 0.9619], ["In", 0.0056, 0.1291, 0.7787], ["O", 0.0074, 0.5051, 0.7537], ["N", 0.157, 0.8593, 0.6346], ["Al", 0.7575, 0.4738, 0.7017], ["O", 0.3958, 0.4121, 0.6865], ["N", 0.0521, 0.1833, 0.8248], ["N", 0.6311, 0.87, 0.681], ["O", 0.7404, 0.6258, 0.8493], ["O", 0.7028, 0.5045, 0.9066], ["O", 0.8657, 0.2048, 0.6904], ["In", 0.8532, 0.4915, 0.9333], ["Al", 0.1482, 0.9453, 0.7822], ["In", 0.4712, 0.8369, 0.711], ["O", 0.329, 0.0238, 0.7921], ["O", 0.8139, 0.6317, 0.9595], ["O", 0.0173, 0.5105, 0.9605], ["O", 0.6662, 0.5221, 0.7833], ["N", 0.5748, 0.0408, 0.7311], ["O", 0.4988, 0.27, 0.7433], ["Al", 0.3154, 0.0201, 0.9486], ["O", 0.671, 0.8536, 0.6289], ["Al", 0.1344, 0.14, 0.6485], ["O", 0.5462, 0.3661, 0.8485], ["In", 0.6764, 0.7245, 0.7011], ["In", 0.3715, 0.6137, 0.7701], ["Al", 0.245, 0.8632, 0.7076], ["In", 0.1928, 0.7453, 0.8281], ["In", 0.6419, 0.6083, 0.9376], ["O", 0.5635, 0.9454, 0.8015], ["O", 0.2204, 0.6592, 0.7907], ["O", 0.199, 0.4972, 0.6974], ["N", 0.2922, 0.7996, 0.7408], ["Al", 0.691, 0.4758, 0.8699], ["O", 0.9202, 0.4976, 0.6908], ["N", 0.949, 0.9011, 0.8641], ["O", 0.6512, 0.295, 0.6947], ["Al", 0.8941, 0.7609, 0.8324], ["O", 0.1036, 0.5564, 0.8544], ["O", 0.2492, 0.1506, 0.8535], ["O", 0.0411, 0.0818, 0.6814], ["Al", 0.6839, 0.5254, 0.6442], ["O", 0.6026, 0.1436, 0.9063], ["O", 0.986, 0.0268, 0.6293], ["N", 0.1331, 0.0662, 0.7569], ["O", 0.1896, 0.5139, 0.9047], ["Al", 0.9381, 0.4824, 0.8383], ["O", 0.4849, 0.0348, 0.9589]]}, "definitions": "The barrier for holes is the channel's valence edge less the insulator's, and that for electrons is the insulator's conduction edge less the channel's. By our own rule, the glass's valence edge passes over one filled level for every 20 anions, which in oxides usually puts it 0.2 to 0.7 eV under the highest, and with nitrogen can put it further. Its conduction edge passes over up to as many empty levels that are spread over fewer than ten atoms.", "run_times": ["r²SCAN and HSE06 on the channel's crystal (4 atoms): 11 s on 16 vCPUs (Intel Xeon).", "melt, quench and vibrations of the glass with PET-MAD, 6 runs (123 atoms): 1,478 to 2,687 s each on 4 vCPUs (AMD EPYC, Intel Xeon).", "r²SCAN relaxation of the glass in the DFT code, 6 runs (123 atoms): 149 to 577 s each on 16 vCPUs (Intel Xeon).", "levels of the glass in the DFT code, once with HSE06 and twice with dielectric-dependent PBE0, 6 runs (123 atoms): 332 to 1,679 s each on 16 vCPUs (Intel Xeon).", "melt and quench of the insulator on the channel with PET-MAD, 10 runs (304 atoms): 1,316 to 3,670 s each on 16 vCPUs (AMD EPYC).", "r²SCAN relaxation of the stack in the DFT code, 10 runs (394 atoms): 278 to 1,284 s each on 16 vCPUs (Intel Xeon)."]}